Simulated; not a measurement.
{"property": "formation energy and charge levels of a defect in a 2D semiconductor or insulator", "host": "monolayer MoS₂ (2H)", "formula": "MoS2", "defect": "an adatom of Na", "symbol": "Na_ad", "series": ["Adatoms on monolayer MoS₂, with what is put in changing", "Monolayers with Na as an adatom, with the host changing", "Na_ad in monolayer MoS₂, with the biaxial strain changing"], "method": "Plane-wave PAW DFT in our DFT code, on a free-standing monolayer that repeats only in its plane, with no symmetry and no vibrations. r²SCAN+rVV10 made 71 rough relaxations in a cell of 48 sites at one k-point, from different sites, remade bonds, random moves and net spins, and from the lowest neutral shapes among 120 relaxations in the learned potential PET-MAD and in another. r²SCAN+rVV10 relaxed the lowest few at each charge in the main cell of 108 sites at Γ, and HSE06, which has no dispersion here, relaxed the lowest few of those, and each charge's shape at the next. r²SCAN+rVV10 also tried HSE06's lowest. rev-vdW-DF2 relaxed only r²SCAN+rVV10's lowest, or failing that HSE06's. Each of these three functionals has its own lattice, which is held. Forces were brought under 0.025 eV/Å. The charges from −2 to +2 were tried. The screened hybrid is a single point on HSE06's structure. It is r²SCAN with a share of exact exchange that follows the sheet's calculated screening, from 6% at short range to 100% at long range. Spin–orbit coupling is only in the values that name it, which are single points with any moment along the normal. Each listed charge's lowest state in the main cell was tested by our DFT code's search for lower electronic states. A charged cell is corrected to a lone defect by our own form of the dielectric-slab correction (after Komsa and others, Phys. Rev. X 4, 031044), with r²SCAN+rVV10's static polarisabilities and the far atoms' potentials.", "lab_check_and_known_error": "This kind missed its lab check for levels, sites and ionisation energies, and passed it for the type of doping. The levels were measured by tunnelling in Mo and W dichalcogenides on substrates, while these sheets are free, and are themselves uncertain by 0.1 to 0.35 eV. With spin–orbit shifts added, HSE06's one-electron levels missed 21 measured depths by 0.30 eV on average (14% of the gap, against a mark of 10%), mostly by being shallower, and ordered 87% of clearly different pairs rightly. Its charge transition levels missed 12 by 0.29 eV (15%), the screened hybrid's by 0.27 (14%), and both ordered only 55% rightly. HSE06 had the measured type of doping in 24 of 26 cases, and the site, shape or spin in 10 of 14, some of them measured on thicker crystals, and two hosts' ionisation energies missed by 3% on average. Before doubtful measurements were set aside those were 25 of 29, 10 of 15 and, for three hosts, 6%. No formation energy was checked against a measurement. In r²SCAN+rVV10, and mostly in Mo and W dichalcogenides, a cell about twice as large moved formation energies and levels by 0.02 eV on average (under 1% of the mean energy or gap), though a shallow carrier's can move by 0.2. In that functional VASP repeated 49 formation energies to 0.02 eV on average (0.7% of their mean size), and 99 levels to under 0.01 eV (0.3% of the gap). In 59 cases from across this kind, a search with three times the starts found an HSE06 state that was over 0.1 eV lower (4% of a typical gap) at 10 of 195 charges, by up to 0.85 eV, though at none in a Mo or W dichalcogenide.", "definitions": "A defect counts as named while its guests stay near their sites and no other atom leaves its own by most of a bond. Other defects of the same atoms, such as swaps, weren't searched in full. Charge transition levels are thermodynamic, between the lowest shapes and spins found at each charge, and include the weakly screened energy of charging a sheet in vacuum. Of the band gaps, only the screened hybrid's and G₀W₀'s have that energy too, so a level just beyond another method's edge (a negative depth) can be inside a free sheet's gap. The screened hybrid's depths can be a few tenths of an eV too large, as its gap is mostly wider than G₀W₀'s and lacks spin–orbit coupling. A substrate or a dielectric would narrow the gap, and make donors and acceptors shallower. A carrier spreads over the cell if its mean weight on the outer half of the atoms is over 60% of that on all. A charge that is only such a carrier isn't counted, and a method that doesn't hold a charge has no value for its levels. A defect that is positive at mid-gap acts as a donor, and one that is negative as an acceptor, while a neutral one may still be a deep trap. There two charges are given where a level lies within 0.1 eV, and a neutral defect's spread carrier counts as given up. The screening length is 2π times the in-plane polarisability. One-electron levels are Kohn–Sham eigenvalues above that method's valence band, aligned by the far atoms with no charge correction. They're among the ten bands on either side of the last filled one, less those that spread over the cell. Without spin or spin–orbit coupling each holds two electrons. HSE06's solid reservoirs have r²SCAN+rVV10's cells, which are scaled to its own minimum unless they hold layers, chains or molecules. In a limit that is rich in one of the host's elements, the monolayer sets the other's, and no further compound is considered. A method in which the monolayer is unstable against its elements has no such limits. Heights count from the bent sheet, and nearest atoms are in Å from the defect's middle, with z along the normal. Moments are Hirshfeld's. A small v is a vacancy.", "notes": ["At the charge +2, r²SCAN+rVV10 didn't hold a further hole at the defect.", "At the charge -1, r²SCAN+rVV10 didn't hold a further electron at the defect.", "At the charge -2, r²SCAN+rVV10 didn't hold a further electron at the defect."], "host_values": {"lattice_constants_Å": {"HSE06": [3.15], "r²SCAN+rVV10": [3.172], "rev-vdW-DF2": [3.17]}, "bonds_in_HSE06_Å": {"Mo–S": [2.39]}, "band_gap_eV": {"HSE06": 2.22, "screened hybrid": 2.75, "r²SCAN+rVV10": 1.77, "rev-vdW-DF2": 1.73, "r²SCAN+rVV10 with spin–orbit coupling": 1.73, "G₀W₀ from r²SCAN, on HSE06's structure": 2.49}, "valence_band_from_the_vacuum_eV": {"HSE06": -6.38, "screened hybrid": -6.66, "r²SCAN+rVV10": -6.16, "rev-vdW-DF2": -6.16, "r²SCAN+rVV10 with spin–orbit coupling": -6.12}, "static_screening_length_in_r²SCAN+rVV10_Å": 42.2, "formation_energy_eV_per_formula_unit": {"HSE06": -2.92, "r²SCAN+rVV10": -2.78, "rev-vdW-DF2": -2.68}}, "formation_energy_when_neutral_eV": {"caution": "Some of these results are doubtful; see the notes after them.", "from bcc Na": {"HSE06": -0.18, "r²SCAN+rVV10": -0.47, "rev-vdW-DF2": -0.28}, "notes_on_the_results": {"caution": ["A carrier spreads over the cell, so this value depends on the cell's size. In r²SCAN+rVV10 it moves by +0.20 eV from Γ to the zone's boundary."]}}, "energy_released_as_the_free_neutral_atom_joins_the_sheet_eV": {"HSE06": 1.24, "r²SCAN+rVV10": 1.61, "rev-vdW-DF2": 1.29}, "charge_with_the_Fermi_level_at_mid_gap": {"HSE06": "+1", "screened hybrid": "+1", "r²SCAN+rVV10": "+1", "rev-vdW-DF2": "+1"}, "charges_stable_within_the_gap": {"HSE06": [1, 0], "screened hybrid": [1, 0]}, "charge_transition_levels": [{"transition": "(+1/0)", "caution": "Some of these results are doubtful; see the notes after them.", "from_the_vacuum_eV": {"HSE06": -4.61, "screened hybrid": -4.62, "r²SCAN+rVV10": -4.77, "rev-vdW-DF2": -4.8, "r²SCAN+rVV10 with spin–orbit coupling": -4.77}, "above_the_valence_band_eV": {"HSE06": 1.76, "screened hybrid": 2.04, "r²SCAN+rVV10": 1.39, "rev-vdW-DF2": 1.36, "r²SCAN+rVV10 with spin–orbit coupling": 1.35}, "below_the_conduction_band_eV": {"HSE06": 0.46, "screened hybrid": 0.71, "r²SCAN+rVV10": 0.38, "rev-vdW-DF2": 0.36, "r²SCAN+rVV10 with spin–orbit coupling": 0.38}, "notes_on_the_results": {"caution": ["A carrier spreads over the cell, so this is a shallow, band-like level whose depth is mostly set by the cell's size, above all in the screened hybrid. In r²SCAN+rVV10 it moves by +0.20 eV from Γ to the zone's boundary."]}}], "agreement_of_the_methods": "HSE06, r²SCAN+rVV10 and rev-vdW-DF2 agree on the sign of the formation energy from the elements, and span 0.29 eV, or 62% of the largest. HSE06, screened hybrid, r²SCAN+rVV10 and rev-vdW-DF2 agree on its charge at mid-gap. From the vacuum, the 4 functionals' (+1/0) levels span 0.19 eV, or 9% of HSE06's gap.", "states": [{"charge": 1, "method": "HSE06", "net_spin_μB": 0, "structure": "One Na lies 2.17 Å beyond the sheet's outer plane of atoms, in line with a site of Mo along the normal, with 3 S at 2.84 Å and 1 Mo at 3.72 Å.", "Bader_charges_e": ["Na +0.92"], "one_electron_levels_in_the_gap_eV": {"HSE06": [], "r²SCAN+rVV10 with spin–orbit coupling": []}, "charge_correction_eV": 1.05, "nearest_atoms": ["Na 0.00 0.00 3.73", "S 1.59 -0.92 1.56", "S -1.59 -0.92 1.56", "S 0.00 1.83 1.56", "Mo 0.00 0.00 0.02"], "next_states_found": [{"higher_by_eV": {"HSE06": 0.03}, "net_spin_μB": 0, "structure": "One Na lies 2.19 Å beyond the sheet's outer plane of atoms, in a hollow, with 3 S at 2.84 and 2.86 (×2) Å."}]}, {"charge": 0, "method": "HSE06", "net_spin_μB": 1, "structure": "One Na lies 2.05 Å beyond the sheet's outer plane of atoms, in line with a site of Mo along the normal, with 3 S at 2.77 Å and 1 Mo at 3.60 Å.", "largest_moments_μB": ["Mo 0.21", "Mo 0.08", "Mo 0.08", "Mo 0.08", "Mo 0.07", "Mo 0.07", "Mo 0.07"], "Bader_charges_e": ["Na +0.90"], "electrons_spread_over_the_cell": 1, "one_electron_levels_in_the_gap_eV": {"HSE06": [], "r²SCAN+rVV10 with spin–orbit coupling": []}, "nearest_atoms": ["Na 0.00 0.00 3.61", "S 1.59 -0.92 1.54", "S 0.00 1.84 1.55", "S -1.60 -0.92 1.54", "Mo 0.00 0.00 0.01"], "next_states_found": [{"higher_by_eV": {"HSE06": 0.03}, "net_spin_μB": 1, "structure": "One Na lies 2.07 Å beyond the sheet's outer plane of atoms, in a hollow, with 3 S at 2.77 Å."}]}], "lowest_neutral_shapes_of_the_search": [{"method": "r²SCAN+rVV10, roughly, in the small cell", "above_the_lowest_eV": 0.0, "net_spin_μB": 1, "structure": "One Na lies 2.01 Å beyond the sheet's outer plane of atoms, in line with a site of Mo along the normal, with 3 S at 2.74 Å and 1 Mo at 3.56 Å."}, {"method": "r²SCAN+rVV10, roughly, in the small cell", "above_the_lowest_eV": 0.04, "net_spin_μB": 1, "structure": "One Na lies 2.02 Å beyond the sheet's outer plane of atoms, in a hollow, with 3 S at 2.75 (×2) and 2.76 Å."}], "run_times": ["r²SCAN+rVV10 single point in our DFT code (48 atoms): 16 s on 4 vCPUs (AMD EPYC).", "r²SCAN+rVV10 rough relaxations of the search, up to eight in turn, in our DFT code, 15 runs (49 atoms): 24 to 11,093 s each on 4 vCPUs (AMD EPYC, Intel Xeon).", "relaxations with a learned potential, and not DFT (49 atoms): 2 s on one shared H100.", "relaxations with the learned potential PET-MAD, and not DFT (49 atoms): 61 s on 16 vCPUs (Intel Xeon).", "r²SCAN+rVV10 single point in our DFT code, 4 runs (108 to 109 atoms): 25 to 111 s each on 16 vCPUs (AMD EPYC).", "r²SCAN+rVV10 relaxation in our DFT code, 12 runs (109 atoms): 37 to 1,350 s each on 16 vCPUs (AMD EPYC, Intel Xeon).", "HSE06 single point in our DFT code (108 atoms): 13 s on one H200.", "HSE06 relaxation in our DFT code, 4 runs (109 atoms): 76 to 499 s each on 16 vCPUs (AMD EPYC).", "HSE06 search for a lower electronic state in our DFT code, 2 runs (109 atoms): 31 to 51 s each on one H200.", "HSE06 search for a lower electronic state in our DFT code, 2 runs (109 atoms): 54 to 82 s each on one H100.", "r²SCAN+rVV10 search for a lower electronic state in our DFT code, 4 runs (109 atoms): 259 to 596 s each on 16 vCPUs (AMD EPYC, Intel Xeon Platinum 8488C).", "screened hybrid single point in our DFT code (108 atoms): 22 s on one H200.", "screened hybrid single point with a search for a lower electronic state in our DFT code (109 atoms): 34 s on one H100.", "rev-vdW-DF2 single point in our DFT code (108 atoms): 21 s on 16 vCPUs (AMD EPYC).", "rev-vdW-DF2 relaxation with a search for a lower electronic state in our DFT code, 2 runs (109 atoms): 74 to 180 s each on 16 vCPUs (AMD EPYC).", "r²SCAN+rVV10 spin–orbit single point in our DFT code (108 atoms): 10 s on one H200.", "r²SCAN+rVV10 spin–orbit single point with a search for a lower electronic state in our DFT code (109 atoms): 17 s on one H100.", "screened hybrid single point with a search for a lower electronic state in our DFT code (109 atoms): 100 s on one H200.", "r²SCAN+rVV10 spin–orbit single point with a search for a lower electronic state in our DFT code (109 atoms): 42 s on one H200."]}